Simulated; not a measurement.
{"formula": "Nd2NiO4", "space_group": "Cmce", "property": "magnetic ordering temperature, exchange couplings and magnons", "method": {"name": "r²SCAN linear response, with a classical Monte Carlo", "program": "Our DFT code and UppASD 6.0.2", "known_error": "On insulators it came within a fifth of the measured ordering temperature for 10 of 16 in our first test, but within a quarter for only 3 of 11 in a second, where it gave 0.5 to 5 times the measured one."}, "notes": ["These values belong to the calculated collinear order, which may well not be the real one, and another order would have others.", "The spins are turned slightly, with all the electrons free to relax, and the energy is mapped on E = −Σ J e·e over pairs of unit vectors, so a positive J favours parallel spins.", "The response is on a k-mesh of 135 points, with 152 empty bands and a smearing of 0.05 eV.", "The response leaves out the U with which the crystal was relaxed.", "The Curie–Weiss temperature is much rougher than an ordering temperature, and can have the wrong sign where couplings compete.", "A coupling's neighbours are the number of such pairs that an atom of its first site has, on average.", "With the same couplings, quantum spins S would have mean-field and Curie–Weiss temperatures (S + 1)/S times as large as these classical ones.", "For Cr, Mn, Fe and Ni, r²SCAN's couplings are about 1.1 to 1.7 times too strong (judging by Alaei et al., arXiv:2504.15764). Classical spins order too low, which partly hides that in the temperature.", "The remaining notes are on the crystal's structure and ground state.", "Nd is calculated as trivalent, with its 4f electrons held in the core, so their moment and levels are left out. Its PAW file is pslibrary's, regenerated with an added f projector that was set by agreement with VASP.", "In our tests on oxides of divalent Mn or Ni, the gap in r²SCAN with a U was mostly too narrow, by up to 1.8 eV.", "r²SCAN+U can choose the wrong magnetic order, or give one to a crystal that really has none."], "caution": "Some of these results are doubtful; see the notes after them.", "structure": {"cell": {"a": 5.366, "b": 12.156, "c": 5.627}, "sites": [["Nd", "8f", 0, 0.1364, 0.4831], ["Ni", "4a", 0, 0, 0], ["O", "8e", 0.25, 0.4821, 0.25], ["O", "8f", 0, 0.1786, 0.0654]], "relaxed_in": "r²SCAN+U (U = 2.4 eV on Ni)", "starting_structure": "a measured one from the Crystallography Open Database"}, "values": {"neel_temperature_without_4f_moments_K": 235, "mean_field_temperature_without_4f_moments_K": 535, "curie_weiss_temperature_without_4f_moments_K": -491, "model_keeps_the_order": true, "magnon_bandwidth_meV": null, "mean_spins_with_what_they_induce_μB": {"Ni": 1.82}, "chief_couplings": [{"pair": "Ni–Ni", "distance_Å": 3.89, "neighbours": 4, "spins": "opposed", "J_meV": -33.1}, {"pair": "Ni–Ni", "distance_Å": 5.63, "neighbours": 2, "spins": "parallel", "J_meV": 0.37}, {"pair": "Ni–Ni", "distance_Å": 6.7, "neighbours": 4, "spins": "opposed", "J_meV": 0.06}, {"pair": "Ni–Ni", "distance_Å": 7.78, "neighbours": 4, "spins": "parallel", "J_meV": 1.3}]}, "measured": ["The measured magnetic order of its Ni atoms is antiferromagnetic, by neutron diffraction, on a polycrystal (Rodríguez-Carvajal et al., Europhysics Letters (EPL), 1990).", "The measured Néel temperature of its Ni atoms is about 320 K, by neutron diffraction, on a polycrystal (Rodríguez-Carvajal et al., Europhysics Letters (EPL), 1990).", "A real order can be non-collinear, or repeat over a longer distance than any of the few arrangements that are calculated."], "ground_state": {"method": "r²SCAN+U", "program": "our DFT code", "energy_above_hull_meV_per_atom": 28, "magnetic_order_without_4f_moments": "antiferromagnetic"}, "notes_on_the_results": {"notes": ["In this calculation it is an insulator. The 4f spins of Nd are left out, since those electrons are held in the core. So these results are for the other spins alone. In the real crystal the 4f spins couple to those, which can change the order, its temperature and its magnons, most where the other spins' own couplings are weak.", "All of one atom's couplings add up to: Ni +138 meV. In such a sum each counts as positive where it favours this order. The model fades them out between 7 and 14 Å, and each sum is of the faded ones, though the chief couplings are given whole. In the model, parallel spins lie 132 meV per spin above this order, with the structure held.", "Cooled in UppASD, the model ends in a spiral or canted state, 0.14 meV per spin below this order. That gain is only 0.2% of the cooled state's energy. In that state the Ni–Ni pairs at 6.64 Å that are parallel in this order have a mean cosine of −0.82, and the Ni–Ni pairs at 6.70 Å that are opposed in this order have a mean cosine of +0.82. It differs only in how its layers are stacked, so it counts as the same.", "In one direction its order has next to no stiffness, since its layers or chains are hardly coupled or since couplings cancel, and a lone layer or chain of such spins never quite orders. So the Monte Carlo's figure is only an estimate: the temperature at which the order spreads across the finite sample that was simulated, or across one of its layers. Whether and where the real crystal orders would depend on its anisotropy and on quantum fluctuations, which are left out.", "Since this order isn't stable in the model, it has no magnons."]}, "run_times": {"this_property": ["Our DFT code, r²SCAN single point (14 atoms, 96 k-points, spin-polarised, light settings): 14 s on 4 vCPUs (AMD EPYC).", "Our DFT code, r²SCAN single point with exchange couplings (14 atoms, 135 k-points, spin-polarised): 2.4 min on 16 vCPUs (AMD EPYC).", "UppASD, classical Heisenberg Monte Carlo temperature scan with the model's ground state (2 spins and 122 couplings per cell, supercells of some thousands of spins): 57 s on 16 vCPUs (AMD EPYC).", "Together these used 54 vCPU-minutes."]}}